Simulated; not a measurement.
{"formula": "LaH3", "space_group": "Fm-3m", "property": "Bader charges", "method": {"name": "r²SCAN, with Bader's analysis of the density", "program": "our DFT code", "known_error": "In our tests on over 100 crystals, our DFT code's and VASP's mean charges of an element differed by 0.01 e in the median, and by about 0.3 e at most, in perchlorates, where our DFT code's match a calculation with all the electrons."}, "notes": ["A Bader charge is not an oxidation state: in a salt it's usually smaller, and in an alloy it also counts how the atoms share the space.", "Our own script averages the atoms' charges, and gives any maximum of the density on a bond between two like atoms of a non-metal or metalloid to those atoms."], "caution": "The crystal's structure or ground state is in some doubt; see the notes after the results.", "values": {"mean_charges_e": {"La": 1.86, "H": -0.62}, "mean_basin_volumes_Å3": {"La": 19.5, "H": 7.9}}, "structure": {"cell": {"a": 5.572}, "sites": [["La", "4a", 0, 0, 0], ["H", "4b", 0.5, 0.5, 0.5], ["H", "8c", 0.25, 0.25, 0.25]], "relaxed_in": "r²SCAN", "starting_structure": "a calculated one from the Materials Project"}, "ground_state": {"method": "r²SCAN", "program": "our DFT code", "energy_above_hull_meV_per_atom": 0, "magnetic_order": "none"}, "notes_on_the_results": {"notes": ["The remaining notes are on the crystal's structure and ground state.", "In r²SCAN, a gap as narrow as this crystal's is often half the real one, or less."]}, "run_times": {"this_property": ["Our DFT code, r²SCAN single point with Bader charges (4 atoms, 1,024 k-points): 2 s on 4 vCPUs (AMD EPYC)."]}}